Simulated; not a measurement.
{"material": "amorphous In₂O₃", "defect": "Eu in place of In", "method": "These results are calculated by density functional theory, in the hybrid HSE06 unless a key names another functional. The film is modelled by 6 periodic cells, with no surface, which were chosen from 8 for a low energy and a wide gap. First the learned potential PET-MAD-S 1.6 quenched them from the melt at about 60 K/ps, with springs to keep hot anions from pairing. r²SCAN then aged each by keeping whichever of over 100 local disturbances lowered it, and r²SCAN+rVV10 relaxed it to zero stress. Plain r²SCAN then relaxed its atoms once more. Each site is a random In atom of a cell. The film only relaxes about the defect, and isn't melted or annealed with it, so an impurity that was there during growth may be bonded otherwise. Our plane-wave PAW DFT code relaxed each charge at fixed volume and spin, first in r²SCAN (500 eV) from distorted starts and from the neighbouring charges' structures, and then in HSE06 (450 eV) from the best of those, at the k-point (¼, ¼, ¼), with Γ too for the band edges. Spin–orbit coupling and zero-point motion are left out. Charged cells have Kumagai and Oba's correction, and vertical levels that of Gake et al., both in our own code, with the film's dielectric constants from perturbation theory in r²SCAN, at Γ in one to three of its cells.", "known_error": "In our tests, mostly on vacancies, H and main-group guests in oxides and nitrides, a site's thermodynamic level in HSE06 moved by 0.05 eV in VASP at the same structures (root mean square), by 0.2 in a cell four times as large, and by 0.2 with 60% more starts, which moved a mean of six sites by 0.1. Most hardly moved, and a few by 1 eV or more. Those starts moved HSE06's vertical levels by 0.4 eV, and formation energies in both HSE06 and r²SCAN by 0.2, apart from two sites in Si₃N₄. Where we compared them, HSE06's gaps of such cells lay from about 1.5 eV under measured ones (SiO₂ and AlN) to about 1 over (Nb₂O₅), so whether a level near an edge is in a real film's gap isn't settled.", "check_against_measurements": "In HSE06, eleven vertical levels in amorphous oxides were 0.9 eV from measured absorption, photoemission and detrapping energies (root mean square), which misses our bar of 0.6, though an absorption also has the attraction that these leave out. The error in a change was 1.2 eV, against 2.1 for predicting none. HSE06's thermodynamic levels in two silicate glasses failed against redox potentials in melts: under 80% of pairs were in order, and changes were worse than predicting none. A melt compensates each charge and these cells don't, and the errors follow the defect's charge, by about 1 eV for each unit.", "warnings": ["Where a relaxed state has an unpaired hole on the film's anions, its spin was only tried parallel to the 4f shell's."], "definitions": "A level is the Fermi level at which two relaxed charges are equal in energy, whatever barrier lies between them. A vertical level keeps the atoms of its first charge, and has no attraction between electron and hole. Each method's edges are its own highest filled and lowest empty levels of the same cell with nothing added. They can be tail states, and they and the film's own traps can lie on the miscoordinated atoms that a fast quench leaves. U is the level at which a charge gains an electron less that at which it loses one. It is given only at sites where every carrier is on or beside the defect, and the spin on the Eu changes in both steps with no bond between anions made or broken, so its mean needn't be the difference of the mean levels. A carrier counts as spread if under about half of it lies in a sphere of 15 atoms' volume. So small a cell can't hold a shallow, hydrogen-like state. A state with no unpaired electron is spin-restricted. Each method has its own state of each charge, which is the lowest that it found, except that one with a spread carrier has to be 0.7 eV lower to count, and one with a carrier trapped elsewhere 0.5 eV. Charges that weren't tried can be lower, as the film itself can trap further carriers. A bond is any contact within 0.45 Å of the covalent radii's sum that no third atom bridges at over 80°. Formation energies have the Fermi level at the method's own valence edge, and exchange atoms with distorted bcc Eu and tetragonal In. They leave out what the glass itself gained, where undoing the defect shows a gain. If the Eu held all the change, its formal valence would be the charge plus 3. An atom's spin or share is that in its Voronoi cell.", "charges_tried": ["+1", "0", "−1"], "site": "5 of 6", "place_angstrom": [0.04, 0.72, 2.55], "bonds_of_the_In_that_was_there_in_r2scan": "O at 2.12, O at 2.13, O at 2.17, O at 2.22, O at 2.24, O at 2.37 Å", "the_host_cells_atoms_by_number_of_bonds_in_r2scan": {"In": {"4": 1, "5": 16, "6": 25}, "O": {"3": 18, "4": 45}}, "structure_before_relaxing_made_from_the_r2scan_host": {"lattice_angstrom": [[11.082, 0.088, -0.515], [0.084, 11.219, 0.023], [-0.516, 0.017, 11.372]], "positions_angstrom": {"In1": [3.21, 7.1, 1.6], "In2": [7.76, 7.06, 2.15], "In3": [7.23, 2.77, 7.62], "In4": [1.59, 1.68, 11.07], "In5": [4.67, 5.06, 7.81], "In6": [4.17, 2.0, 8.85], "In7": [0.44, 5.51, 0.31], "In8": [4.69, 6.57, 4.82], "In9": [-0.03, 9.4, 11.03], "In10": [6.62, 4.74, 10.38], "In11": [10.27, 2.87, 4.94], "In12": [2.03, 4.19, 6.14], "In13": [7.79, 0.8, 4.27], "In14": [5.88, 9.59, 2.87], "In15": [7.46, 8.31, 5.59], "In16": [10.37, 0.81, 7.76], "In17": [8.93, 3.39, 1.87], "In18": [9.41, 5.43, 7.63], "In19": [10.26, 8.63, 7.57], "In20": [7.61, 4.67, 4.9], "In21": [3.17, 10.27, 1.17], "In22": [5.38, -0.2, 6.3], "In23": [1.41, 6.4, 8.99], "In24": [2.42, 9.97, 8.76], "In25": [5.77, 4.24, 2.2], "In26": [1.27, 4.18, 2.99], "In27": [5.88, 1.47, 0.74], "In28": [9.35, 2.78, 10.25], "In29": [10.54, 6.9, 4.77], "In30": [8.58, 10.85, 1.21], "In31": [5.67, 8.15, 8.27], "In32": [0.11, 8.11, 2.44], "In33": [7.49, 10.87, 8.99], "In34": [2.67, 9.39, 4.57], "In35": [10.71, 10.42, 4.84], "In36": [3.27, 1.39, 3.31], "In37": [5.89, 9.52, -0.27], "In38": [2.15, 0.8, 6.39], "In39": [2.9, 4.56, 11.06], "In40": [8.24, 7.45, 10.25], "In41": [4.92, 3.01, 5.35], "O42": [6.7, 10.21, 4.72], "O43": [1.82, 8.74, 1.4], "O44": [0.97, 8.45, 9.26], "O45": [10.6, 10.17, 0.95], "O46": [9.93, 4.34, 0.31], "O47": [9.5, 8.92, 5.66], "O48": [8.37, 2.82, 3.85], "O49": [9.68, 10.19, 8.94], "O50": [6.86, 9.66, 7.29], "O51": [3.96, 1.11, 5.29], "O52": [8.23, 4.2, 9.09], "O53": [4.55, 5.49, 1.16], "O54": [7.71, 6.32, 0.2], "O55": [0.66, 10.52, 7.33], "O56": [10.6, 7.63, -0.2], "O57": [1.55, 10.74, 10.7], "O58": [6.84, 0.37, 2.34], "O59": [4.86, 2.38, 2.39], "O60": [2.57, 0.8, 8.45], "O61": [7.72, 5.04, 2.74], "O62": [6.73, 0.17, 10.93], "O63": [2.75, 3.33, 4.2], "O64": [5.63, 3.45, 9.09], "O65": [1.21, 6.13, 2.27], "O66": [6.93, 8.95, 9.85], "O67": [3.42, 7.65, 3.67], "O68": [1.97, 0.9, 1.71], "O69": [6.42, 7.64, 3.71], "O70": [8.74, 7.32, 8.28], "O71": [9.57, 11.17, 3.2], "O72": [7.42, 9.04, 1.39], "O73": [0.33, 4.84, 4.98], "O74": [9.01, 3.77, 6.41], "O75": [10.92, 2.77, 2.84], "O76": [11.05, 2.01, 9.34], "O77": [1.33, 0.1, 4.44], "O78": [5.76, 7.34, 6.39], "O79": [4.69, 11.21, 0.14], "O80": [4.67, 8.66, 1.22], "O81": [0.08, 6.66, 7.31], "O82": [2.88, 4.98, 8.99], "O83": [5.43, 4.7, 4.19], "O84": [6.99, 3.3, 0.66], "O85": [9.53, 1.6, 0.71], "O86": [5.79, 12.0, 8.19], "O87": [5.74, 6.25, 9.14], "O88": [3.49, 2.55, 10.79], "O89": [9.59, 0.9, 5.74], "O90": [1.75, 3.68, 0.8], "O91": [9.65, 7.33, 2.91], "O92": [4.15, 9.03, 9.37], "O93": [0.89, 2.47, 6.62], "O94": [6.27, 4.3, 6.54], "O95": [0.7, 8.58, 4.52], "O96": [3.92, 10.51, 3.19], "O97": [3.43, 9.99, 6.46], "O98": [1.84, 6.4, 11.13], "O99": [6.57, 1.68, 5.75], "O100": [8.49, 1.46, 8.64], "O101": [3.35, 5.79, 6.27], "O102": [3.7, 3.16, 7.07], "O103": [-0.19, 5.17, 9.62], "O104": [8.58, 6.38, 5.56], "Eu105": [0.04, 0.72, 2.55]}}, "gap_in_hse06_ev": 2.21, "gap_in_r2scan_ev": 1.24, "levels": [{"charges": "+1/0", "above_valence_edge_in_hse06_ev": 0.65, "below_conduction_edge_in_hse06_ev": 1.56, "above_valence_edge_in_r2scan_ev": 0.08, "notes_on_hse06": ["Here a carrier lies mainly on the film's atoms beyond the defect's first neighbours at charge +1, in a trap that the film has anyway or that the defect made."]}, {"charges": "0/−1", "above_valence_edge_in_hse06_ev": null, "below_conduction_edge_in_hse06_ev": null, "notes_on_hse06": ["Here there is no value, as a carrier is spread over the cell at charge −1."]}], "states_in_hse06": [{"charge": "+1", "unpaired_electrons": 7, "carriers": "some trapped elsewhere in the film", "lowest_of_the_charges_tried_at_fermi_levels": "below 0.65 eV", "formation_energy_in_r2scan_ev": -2.93, "correction_included_in_hse06_ev": 0.22, "bonds_of_the_added_Eu": "O at 2.24, O at 2.26, O at 2.28, O at 2.34, O at 2.39, O at 2.41 Å", "atoms_with_most_spin": [{"atom": "Eu105", "spin": 6.01}, {"atom": "O62", "spin": 0.75, "from_the_added_atom_angstrom": 4.4, "bonds": "In at 2.16, In at 2.25, In at 2.29 Å"}, {"atom": "O85", "spin": 0.23, "from_the_added_atom_angstrom": 2.4, "bonds": "In at 2.19, In at 2.24, In at 2.37, Eu at 2.39 Å"}], "other_minima": [{"uncorrected_energy_over_this_in_hse06_ev": 0.07, "unpaired_electrons": 7}, {"uncorrected_energy_over_this_in_hse06_ev": 0.34, "unpaired_electrons": 7}], "unpaired_electrons_tried_in_either_method": [7], "starts": {"HSE06": 3, "r²SCAN": 14}, "largest_force_ev_per_angstrom": 0.024, "relaxed_positions_of_atoms_that_moved_over_0.15_angstrom": {"In30": [8.54, 10.74, 1.31], "In37": [5.77, 9.18, -0.28], "O62": [7.03, 0.49, 10.95], "O68": [2.14, 0.92, 1.65], "O79": [4.95, 11.06, 0.16], "O85": [9.38, 1.6, 0.65], "O86": [5.71, 11.82, 8.29], "O92": [4.11, 8.87, 9.33]}}, {"charge": "0", "unpaired_electrons": 6, "carriers": "on or beside the defect", "lowest_of_the_charges_tried_at_fermi_levels": "above 0.65 eV", "formation_energy_in_r2scan_ev": -2.84, "bonds_of_the_added_Eu": "O at 2.25, O at 2.25, O at 2.28, O at 2.30, O at 2.36, O at 2.41 Å", "atoms_with_most_spin": [{"atom": "Eu105", "spin": 6.01}], "unpaired_electrons_tried_in_either_method": [6], "starts": {"HSE06": 1, "r²SCAN": 9}, "largest_force_ev_per_angstrom": 0.01, "relaxed_positions_of_atoms_that_moved_over_0.15_angstrom": {"O68": [2.12, 0.94, 1.67]}}, {"charge": "−1", "unpaired_electrons": 7, "carriers": "some spread over the cell", "bonds_of_the_added_Eu": "O at 2.26, O at 2.26, O at 2.31, O at 2.31, O at 2.36, O at 2.43 Å", "atoms_with_most_spin": [{"atom": "Eu105", "spin": 6.12}], "unpaired_electrons_tried_in_either_method": [7], "starts": {"HSE06": 2, "r²SCAN": 10}, "largest_force_ev_per_angstrom": 0.013, "relaxed_positions_of_atoms_that_moved_over_0.15_angstrom": {"O68": [2.14, 0.94, 1.66], "O86": [5.71, 11.88, 8.23]}}]}